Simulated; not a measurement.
{"formula": "Dy4GaSbS9", "space_group": "Aea2", "property": "the gap and the moments in a hybrid functional", "method": {"name": "a hybrid functional, starting from the crystal as relaxed in r²SCAN", "program": "dft", "settings": {"hybrid": "PBE0"}, "run_in": "PBE0", "as_run": ["The DFT code calculated the crystal as relaxed in r²SCAN, with no atom moved, in PBE0, which has 25% exact exchange at every range, with the rest of exchange and correlation from PBE."], "in_general": "Bands and any moments are made self-consistent in the hybrid from the ground state's magnetic order, with atoms held and without spin–orbit coupling. The less a crystal screens, the more exact exchange it needs. In our tests against 125 nonmagnetic solids' measured gaps, HSE06 was mostly nearer where PBE0 gave under 5 eV, which averaged 0.5 too wide. PBE0 was nearer above. Beyond 6.5 eV both fell short. The DFT code gives the levels and the moments, and our own scripts find the band edges among them.", "caveats": ["The 4f electrons of Dy are held in the core, so these bands lack their levels, some of which may really lie inside a gap.", "Our PAW files hold the 4f electrons of Dy in the core, as those of a trivalent ion, so its 4f moments and levels are left out unless a method treats that shell by name."]}, "notes": ["The DFT code calculated the crystal as relaxed in r²SCAN, with no atom moved, in PBE0, which has 25% exact exchange at every range, with the rest of exchange and correlation from PBE.", "The 4f electrons of Dy are held in the core, so these bands lack their levels, some of which may really lie inside a gap."], "structure": {"cell": {"a": 13.488, "b": 13.842, "c": 14.099}, "sites": [["Dy", "8b", 0.0995, 0.1716, 0], ["Dy", "8b", 0.1039, 0.1093, 0.4534], ["Dy", "8b", 0.1865, 0.1659, 0.719], ["Dy", "8b", 0.1883, 0.3902, 0.4919], ["Ga", "8b", 0.0903, 0.3947, 0.2272], ["Sb", "8b", 0.1141, 0.4204, 0.7634], ["S", "4a", 0, 0, 0.0081], ["S", "4a", 0, 0, 0.6341], ["S", "8b", 0.014, 0.1928, 0.8197], ["S", "8b", 0.0695, 0.254, 0.575], ["S", "8b", 0.0819, 0.0945, 0.257], ["S", "8b", 0.0996, 0.4093, 0.9366], ["S", "8b", 0.1886, 0.3005, 0.1322], ["S", "8b", 0.1968, 0.4866, 0.316], ["S", "8b", 0.2442, 0.2321, 0.3873], ["S", "8b", 0.2464, 0.0578, 0.0713]], "relaxed_in": "r²SCAN", "starting_structure": "a measured one from the Crystallography Open Database"}, "values": {"band_gap_by_PBE0_in_eV": 3.82}, "notes_on_the_results": {"notes": ["Band gap (PBE0): 3.82 eV, indirect, from a point near k = (0.35, 0.03, 0) to the zone-boundary point k = (0, 0, 1). The least direct gap is 3.86 eV, at a point near k = (0.28, 0.04, 0.06). r²SCAN's own gap is 2.61 eV, and its least direct gap is 2.66 eV. Here k is in the reciprocal axes of the conventional cell."]}, "run_times": {"this_calculation": ["PBE0 single point with band energies (60 atoms, 4 k-points, bands at 6 k-points): 13 min on 32 vCPUs (AMD EPYC)."]}}